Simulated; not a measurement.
{"formula": "ZnSe", "space_group": "P6_3mc", "property": "Seebeck coefficient against doping and temperature", "of": {"carriers": "holes"}, "method": {"name": "Boltzmann equation at a constant relaxation time, on r²SCAN's bands with spin–orbit coupling", "program": "The DFT code and BoltzTraP2 26.3.1"}, "notes": ["BoltzTraP2 interpolated the bands from 80 k-points that symmetry leaves distinct, and misses further points near the edges by about 1 meV.", "Each mass is that of one parabolic band with as many holes and the same conductivity or Seebeck coefficient.", "The values without an axis are for grains of all orientations side by side.", "While one sign of carrier conducts, the coefficient depends on how the relaxation time changes with energy, and not on its length. The second set of values has scattering in proportion to the density of states, which in doped crystals missed measurements by more, nearly always falling short, and sometimes had the wrong sign.", "Doping only moves the Fermi level in the static crystal's bands, which is crude at 10²¹ per cm³. Phonon drag and polarons are left out, and whether the crystal can be so doped or so heated isn't calculated.", "The remaining notes are on the crystal's structure and ground state.", "The gap in r²SCAN is typically 20 to 30% too narrow, by our tests."], "caution": "Some of these results are doubtful; see the notes after them.", "structure": {"cell": {"a": 4, "c": 6.57}, "sites": [["Zn", "2b", "1/3", "2/3", 0], ["Se", "2b", "1/3", "2/3", 0.374]], "relaxed_in": "r²SCAN", "starting_structure": "a measured one from the Crystallography Open Database"}, "values": {"net_doping_per_cm3": [1e+18, 1e+19, 1e+20, 1e+21], "seebeck_coefficient_microvolt_per_K": {"300 K": [475, 287, 135, 40], "600 K": [596, 400, 215, 83], "900 K": [662, 465, 273, 122]}, "seebeck_coefficient_with_scattering_by_density_of_states_microvolt_per_K": {"300 K": [368, 187, 82, 13], "600 K": [506, 312, 146, 35], "900 K": [578, 381, 197, 61]}, "seebeck_coefficient_by_axis_microvolt_per_K": {"a": {"300 K": [462, 275, 130, 40], "600 K": [590, 393, 211, 82], "900 K": [658, 461, 271, 120]}, "c": {"300 K": [521, 326, 147, 41], "600 K": [613, 415, 223, 86], "900 K": [672, 474, 280, 126]}}, "conductivity_over_relaxation_time_1e18_per_ohm_m_s": {"300 K": [0.035, 0.33, 3.0, 26], "600 K": [0.03, 0.3, 2.9, 26], "900 K": [0.028, 0.28, 2.8, 25]}, "conductivity_over_relaxation_time_by_axis_1e18_per_ohm_m_s": {"a": {"300 K": [0.04, 0.38, 3.2, 27], "600 K": [0.033, 0.32, 3.1, 26], "900 K": [0.03, 0.3, 2.9, 26]}, "c": {"300 K": [0.023, 0.24, 2.7, 24], "600 K": [0.026, 0.26, 2.6, 24], "900 K": [0.025, 0.25, 2.5, 24]}}, "fermi_level_below_the_valence_band_top_eV": {"300 K": [-0.07, -0.01, 0.08, 0.3], "600 K": [-0.21, -0.09, 0.04, 0.29], "900 K": [-0.38, -0.2, -0.01, 0.27]}, "conductivity_mass_in_electron_masses": {"300 K": [0.81, 0.84, 0.93, 1.1], "600 K": [0.93, 0.93, 0.96, 1.1], "900 K": [0.99, 0.99, 1.0, 1.1]}, "seebeck_mass_in_electron_masses": {"300 K": [0.87, 0.92, 1.1, 1.4], "600 K": [1.1, 1.1, 1.2, 1.4], "900 K": [1.2, 1.2, 1.3, 1.5]}, "highest_power_factor_over_relaxation_time_1e10_W_per_m_K2_s": {"300 K": 5.6, "600 K": 18, "900 K": 38}, "doping_at_that_power_factor_per_cm3": {"300 K": 1e+20, "600 K": 1e+21, "900 K": 1e+21}, "seebeck_coefficient_at_that_power_factor_microvolt_per_K": {"300 K": 117, "600 K": 83, "900 K": 122}, "with_a_coefficient_of_at_least_100_microvolt_per_K": {"highest_power_factor_over_relaxation_time_1e10_W_per_m_K2_s": {"600 K": 17}, "doping_at_that_power_factor_per_cm3": {"600 K": 6e+20}, "seebeck_coefficient_at_that_power_factor_microvolt_per_K": {"600 K": 101}}, "gap_of_these_bands_eV": 1.8}, "ground_state": {"method": "r²SCAN", "program": "dft", "energy_above_hull_meV_per_atom": 0, "magnetic_order": "none"}, "notes_on_the_results": {"notes": ["The bands have a gap of 1.80 eV, against a gap of 1.92 eV without spin–orbit coupling.", "Within 0.3 eV of their top, the valence bands have maxima at Γ (one valley) and at Γ (one valley, 0.06 eV lower).", "The highest power factor is sought among the dopings of 10¹⁷ to 10²¹ per cm³ that give the coefficient the carriers' own sign, and leave the Fermi level within 0.5 eV of the gap. At 600 and 900 K it is still rising at one of those limits. At 600 K its coefficient is under 100 μV/K in size, so the carriers' own conduction of heat would leave a poor thermoelectric."], "on_the_method": {"known_error": "In our only tests with gaps over 1 eV in r²SCAN, on three oxides and TiCoSb, whose gaps reach 2.2 eV, it fell short of all 14 measured coefficients, typically by a third."}}, "run_times": {"this_property": ["r²SCAN+SOC single point with band energies, 4 runs (4 atoms, 144 k-points): from 13 s (bands at 3 k-points) to 24 s (bands at 48 k-points) on 4 vCPUs, summing to 71 s.", "BoltzTraP2, band interpolation and Boltzmann transport (4 atoms, 14 bands, 80 irreducible k-points): 21 s on 4 vCPUs (AMD EPYC).", "BoltzTraP2, band interpolation and search for valleys (4 atoms, 14 bands, 80 irreducible k-points): 17 s on 4 vCPUs (AMD EPYC).", "Together these used 7.3 vCPU-minutes."]}}